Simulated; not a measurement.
{"material": "amorphous Si₄₂N₃₂H₂₆ at 2.024 g/cm³", "family": "covalent amorphous films", "design": {"base": "Si", "second": "H", "second_percent": 26, "third": "N", "third_percent": 32, "fourth": null, "fourth_percent": 0, "packing": 79}, "nominal_atomic_percent": {"H": 26.0, "N": 32.0, "Si": 42.0}, "method": "One cell of this glass, which learned potentials quenched from the melt and DFT then relaxed. One cell's values scatter about the glass's. Springs hindered gas molecules from forming while it was hot, and where there is Si they also hinder any O from bonding to C or H. The density is an input. So fast a quench leaves far more dangling bonds than a real film has, and the composition may really crystallise or unmix. VASP then calculated the cells in r²SCAN+rVV10 at one k-point, without spin. A cell counts as relaxed if no force is over 0.15 eV/Å. A learned potential proposes how the ions follow a strain or a field, and directions in which it slides are pinned. That can leave one cell's modulus a fifth too high. The moduli are Voigt's averages, an upper bound. Neighbours are counted within 0.4 Å of the sum of their covalent radii but not across four-membered rings, and their means are over the atoms other than hydrogen. The mean bond length averages each kind of bond's median, and leaves out bonds to hydrogen. The formation energy is from the elements' crystals and molecules, whose runs had their own cutoff and k-meshes, with no correction. The electrons' responses are plain r²SCAN's. The spectrum is of independent electrons on a finer mesh, with the empty bands raised by HSE06's shift. The index is at 633 nm, from ε∞ in a finite field, with that spectrum's dispersion. A defect's absorption can pull a cell's index below √ε∞.", "check_against_measurements": {"summary": "Against measurements on deposited films, at their measured densities, this method's mean error, and its root-mean-square error in a change, were: Young's modulus 15% high and 31% (9 cases, and 4 with no value); index 31% high and 76% (10 cases, and 7 with no value); dielectric constant κ 4% low and 23% (13 cases, and 1 with no value). Over amorphous materials of all sorts, they were 1% high and 2% for 50 bond lengths, and 1% high and 13% for 53 coordination numbers. The index did no better than predicting no change. No formation energy or thermal conductivity was compared.", "properties": {"Young's modulus": {"bar": "missed, with an error in a change of 31%, against a bar of 22% and 143% for predicting no change", "least_change_taken_as_resolved": "37%"}, "dielectric constant κ": {"bar": "missed, with an error in a change of 23%, against a bar of 15% and 40% for predicting no change", "least_change_taken_as_resolved": "27%"}, "mean bond length": {"bar": "missed, with an error in a change of 2.7% among films, against a bar of 2% and 22% for predicting no change", "least_change_taken_as_resolved": "4%"}, "mean coordination number": {"bar": "missed, with an error in a change of 13% (15% among films), against a bar of 10% and 69% for predicting no change", "least_change_taken_as_resolved": "17%"}}, "failed": {"refractive index": "an error in a change of 76%, against a bar of 3.5% and 18% for predicting no change"}}, "atoms_in_the_cell": {"H": 32, "N": 40, "Si": 52}, "density_g_per_cm3": 2.024, "youngs_modulus_gpa": 99.586, "mean_coordination": 3.565, "mean_bond_length_angstrom": 1.895, "formation_energy_ev_per_atom": -0.553, "pressure_gpa": -3.684, "static_dielectric_constant": 6.903, "refractive_index": 2.192, "bulk_modulus_gpa": 59.078, "shear_modulus_gpa": 40.845, "electronic_dielectric_constant": 4.504, "hse06_gap_between_levels_at_gamma_ev": 1.334, "failures": [], "structure_from_the_learned_potential": {"cubic_cell_side_angstrom": 11.898, "positions_angstrom": {"H": [[1.738, 9.396, 10.654], [8.761, 3.622, 2.282], [4.822, 2.872, 10.966], [9.605, 11.828, 11.581], [7.322, 11.398, 10.871], [11.202, 5.145, 11.833], [8.567, 1.705, 0.135], [5.37, 10.776, 7.823], [10.95, 4.709, 10.128], [0.71, 3.068, 10.714], [2.281, 2.093, 0.252], [3.927, 10.18, 10.935], [7.52, 3.911, 7.689], [11.464, 10.299, 11.309], [10.252, 2.248, 10.835], [11.871, 9.119, 5.128], [5.778, 0.442, 9.477], [4.349, 8.624, 8.056], [2.574, 2.236, 9.412], [11.285, 7.229, 0.674], [2.297, 2.732, 3.3], [0.934, 4.706, 2.737], [1.447, 0.9, 4.949], [1.132, 0.51, 10.78], [1.936, 1.96, 7.021], [9.524, 9.146, 5.362], [11.653, 1.533, 6.71], [8.537, 5.444, 0.898], [6.892, 1.042, 7.59], [10.707, 11.861, 5.372], [10.329, 11.618, 3.8], [4.331, 1.678, 7.059]], "N": [[0.749, 4.702, 3.737], [3.459, 5.626, 4.579], [6.871, 8.868, 8.895], [5.513, 4.674, 9.221], [5.395, 6.211, 6.634], [8.705, 8.302, 0.635], [1.516, 8.528, 1.215], [8.973, 0.736, 9.121], [11.102, 11.742, 4.447], [11.071, 9.591, 0.026], [10.343, 3.051, 8.405], [10.171, 7.265, 10.307], [5.547, 7.345, 3.957], [9.191, 9.856, 9.906], [11.06, 3.879, 5.854], [7.58, 5.772, 0.9], [9.325, 8.115, 7.693], [7.933, 3.262, 10.142], [3.408, 4.149, 6.857], [3.815, 9.179, 2.788], [8.213, 10.709, 7.165], [1.091, 4.315, 8.527], [9.103, 1.584, 6.369], [1.158, 5.849, 6.214], [1.417, 7.408, 3.777], [5.769, 7.855, 1.12], [10.92, 8.644, 2.691], [6.611, 3.055, 1.023], [10.663, 5.774, 7.837], [10.593, 6.832, 5.109], [3.437, 7.38, 11.189], [6.219, 8.953, 6.194], [2.931, 4.555, 10.572], [3.499, 6.649, 2.031], [1.07, 6.825, 10.68], [8.003, 6.945, 5.325], [7.942, 6.078, 9.071], [5.097, 5.307, 0.103], [3.159, 6.292, 8.505], [5.506, 4.829, 2.789]], "Si": [[6.273, 7.337, 5.539], [2.026, 0.64, 0.073], [6.37, 0.483, 4.903], [8.04, 0.389, 3.019], [8.272, 0.531, 7.519], [11.403, 6.509, 11.305], [4.063, 11.322, 11.886], [6.683, 7.289, 9.665], [11.726, 8.044, 4.143], [0.382, 1.01, 3.923], [11.331, 5.574, 6.253], [3.208, 2.452, 6.462], [2.605, 6.211, 10.164], [5.612, 9.321, 7.785], [4.627, 4.301, 10.682], [1.901, 8.18, 11.463], [6.412, 1.951, 2.412], [2.523, 7.988, 2.515], [2.191, 5.201, 7.495], [7.569, 9.917, 3.322], [3.518, 10.807, 2.258], [5.982, 0.495, 10.95], [4.433, 6.837, 0.565], [7.248, 4.463, 9.032], [9.752, 8.731, 11.179], [9.384, 2.368, 9.655], [5.527, 8.613, 2.736], [7.206, 10.298, 5.656], [1.76, 5.869, 4.572], [8.256, 1.891, 4.849], [11.283, 4.442, 8.746], [7.233, 7.365, 0.258], [8.891, 11.461, 10.362], [0.06, 9.485, 1.519], [1.218, 11.564, 2.073], [10.536, 2.492, 6.795], [4.965, 6.182, 8.39], [9.316, 7.848, 6.007], [1.845, 3.439, 9.852], [4.538, 4.924, 5.788], [5.5, 3.547, 3.994], [11.508, 3.444, 4.166], [6.256, 4.718, 1.242], [3.452, 2.345, 4.159], [7.331, 2.342, 11.533], [9.173, 8.341, 2.378], [4.66, 0.641, 3.275], [9.526, 6.743, 8.753], [8.417, 9.431, 8.374], [4.507, 6.102, 3.318], [9.001, 6.327, 3.979], [9.218, 3.864, 3.677]]}}, "structure_relaxed_by_dft": {"cubic_cell_side_angstrom": 11.898, "positions_angstrom": {"H": [[1.692, 9.353, 10.685], [8.8, 3.712, 2.155], [4.834, 2.844, 10.917], [11.314, 11.366, 9.214], [10.149, 0.109, 11.218], [11.077, 5.13, 11.796], [8.489, 1.54, 11.696], [5.315, 10.78, 7.903], [10.87, 4.735, 10.094], [0.626, 3.136, 10.753], [2.149, 2.106, 0.454], [3.65, 10.21, 10.861], [7.377, 4.033, 7.571], [11.519, 10.276, 11.346], [10.218, 2.386, 10.738], [11.892, 9.145, 5.132], [6.904, 10.989, 11.347], [4.33, 8.603, 8.18], [2.462, 2.214, 9.441], [11.204, 7.203, 0.698], [2.76, 3.176, 3.222], [0.918, 4.772, 2.733], [1.362, 0.849, 4.971], [0.912, 0.619, 10.905], [1.58, 2.287, 6.705], [9.526, 9.2, 5.359], [11.296, 1.531, 6.602], [8.538, 5.436, 0.975], [6.724, 1.041, 7.82], [10.554, 11.88, 5.463], [10.179, 11.584, 3.885], [3.821, 1.535, 7.174]], "N": [[0.772, 4.703, 3.741], [3.473, 5.614, 4.613], [6.867, 8.881, 8.932], [5.459, 4.742, 9.245], [5.348, 6.269, 6.696], [8.698, 8.293, 0.64], [1.505, 8.489, 1.254], [9.045, 0.796, 8.974], [10.944, 11.754, 4.536], [11.076, 9.569, 0.031], [10.222, 3.166, 8.315], [10.131, 7.305, 10.293], [5.552, 7.321, 3.98], [9.222, 9.935, 9.886], [10.976, 3.939, 5.801], [7.569, 5.72, 0.893], [9.267, 8.171, 7.687], [7.817, 3.235, 9.998], [3.374, 4.16, 6.899], [3.806, 9.168, 2.782], [8.13, 10.772, 7.155], [1.048, 4.357, 8.563], [8.725, 1.83, 6.309], [1.134, 5.836, 6.217], [1.423, 7.402, 3.804], [5.768, 7.822, 1.146], [10.912, 8.624, 2.702], [6.619, 2.95, 0.919], [10.646, 5.849, 7.811], [10.572, 6.877, 5.091], [3.4, 7.323, 11.249], [6.179, 8.942, 6.265], [2.9, 4.536, 10.591], [3.527, 6.597, 2.081], [1.021, 6.799, 10.736], [7.985, 6.964, 5.336], [7.911, 6.101, 9.073], [5.085, 5.235, 0.177], [3.109, 6.31, 8.55], [5.621, 4.727, 2.888]], "Si": [[6.254, 7.348, 5.579], [1.856, 0.673, 0.156], [6.177, 0.412, 4.982], [7.976, 0.468, 3.044], [8.105, 0.627, 7.508], [11.32, 6.507, 11.309], [3.839, 11.332, 11.82], [6.702, 7.31, 9.707], [11.729, 8.058, 4.155], [0.253, 0.971, 3.99], [11.291, 5.613, 6.223], [3.01, 2.511, 6.395], [2.55, 6.183, 10.207], [5.581, 9.322, 7.86], [4.607, 4.282, 10.706], [1.871, 8.147, 11.507], [6.276, 1.338, 1.703], [2.54, 7.947, 2.544], [2.151, 5.222, 7.524], [7.567, 9.962, 3.377], [3.425, 10.786, 2.229], [5.997, 0.265, 11.524], [4.437, 6.783, 0.606], [7.172, 4.499, 8.96], [9.715, 8.794, 11.161], [9.321, 2.414, 9.57], [5.523, 8.6, 2.76], [7.119, 10.299, 5.687], [1.772, 5.86, 4.59], [7.787, 2.19, 4.81], [11.227, 4.485, 8.707], [7.235, 7.331, 0.283], [9.966, 11.51, 9.841], [0.042, 9.462, 1.534], [1.114, 11.534, 2.15], [10.269, 2.596, 6.699], [4.913, 6.248, 8.434], [9.283, 7.901, 6.004], [1.777, 3.451, 9.88], [4.522, 4.952, 5.86], [5.721, 3.59, 4.302], [11.474, 3.474, 4.13], [6.286, 4.597, 1.282], [3.653, 2.428, 4.148], [7.222, 2.244, 11.326], [9.16, 8.346, 2.394], [4.633, 0.609, 3.237], [9.496, 6.792, 8.737], [8.391, 9.517, 8.402], [4.56, 6.022, 3.348], [8.975, 6.329, 3.969], [9.215, 3.889, 3.575]]}}, "run_times": ["melt and quenches on learned NEPs in LAMMPS, and an anneal on PET-MAD-S 1.6, 6 runs (121 to 124 atoms): 3,113 to 4,303 s each on 4 vCPUs (Intel Xeon).", "r²SCAN+rVV10 relaxation in VASP, 6 runs (121 to 124 atoms): 606 to 2,524 s each on 16 vCPUs (AMD EPYC, Intel Xeon).", "r²SCAN response to a field in VASP, 3 runs (121 to 124 atoms): 1,373 to 1,638 s each on 16 vCPUs (AMD EPYC).", "r²SCAN response to a field in VASP (again, by damped steps, as the Born charges had missed their sum rule), 2 runs (124 atoms): 2,846 to 5,059 s each on 16 vCPUs (AMD EPYC).", "r²SCAN+rVV10 force constants in VASP, 3 runs (121 to 124 atoms): 572 to 1,311 s each on 16 vCPUs (AMD EPYC).", "r²SCAN+rVV10 elastic constants in VASP, 6 runs (121 to 124 atoms): 1,119 to 1,724 s each on 16 vCPUs (AMD EPYC, Intel Xeon).", "HSE06 levels in VASP, 4 runs (121 to 124 atoms): 99 to 614 s each on 16 vCPUs (AMD EPYC).", "r²SCAN optical spectrum in VASP, 4 runs (121 to 124 atoms): 357 to 937 s each on 16 vCPUs (AMD EPYC, Intel Xeon).", "r²SCAN response to a field in VASP, with no result: 61 s on 16 vCPUs (Intel Xeon)."]}